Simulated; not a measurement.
{"series": "Permittivity and gap: perovskite ATiO₃, as a (110) film at −2% biaxial strain", "what_changes": "A", "about": "These values are gathered from the members' own records, and the series may have further members that aren't given here. A pair of members is compared in the methods that have both. The methods disagree on it if two put it in opposite orders, each by more than any stated margin, and it's otherwise too close to tell if one is within that margin. Signs are counted likewise. A percentage is null where the mean size is within the margin. Agreement between methods doesn't show that they're right.", "quantities": [{"quantity": "1000 over the static permittivity normal to the film", "methods_and_checks": [{"for": ["Ba", "Pb"], "about": "DFT in VASP at 0 K, in small ordered cells, from structures that the learned potential PET-MAD proposed. Each functional has its own relaxations. A ferroelectric cell's permittivity is that of one frozen domain. So a dopant or strain that makes it more polar can lower it here, and yet raise it at room temperature, by bringing the Curie point nearer. No such permittivity has a check against measurements. Of the checks against measurements that bear on such cells, r²SCAN+rVV10 passed 2 and missed 3, as the members' records say."}, {"for": ["Ca"], "about": "DFT in VASP at 0 K, in small ordered cells, from structures that the learned potential PET-MAD proposed. Each functional has its own relaxations. A ferroelectric cell's permittivity is that of one frozen domain. So a dopant or strain that makes it more polar can lower it here, and yet raise it at room temperature, by bringing the Curie point nearer. No such permittivity has a check against measurements. Of the checks against measurements that bear on such cells, r²SCAN+rVV10 passed 2 and missed 3, as the members' records say. Undoped CaTiO₃'s permittivity in r²SCAN+rVV10 is about 290 to 590 along its axes, against a measured 170 at room temperature (quoted by Železný and others)."}, {"for": ["Sr"], "about": "DFT in VASP at 0 K, in small ordered cells, from structures that the learned potential PET-MAD proposed. Each functional has its own relaxations. A ferroelectric cell's permittivity is that of one frozen domain. So a dopant or strain that makes it more polar can lower it here, and yet raise it at room temperature, by bringing the Curie point nearer. No such permittivity has a check against measurements. Of the checks against measurements that bear on such cells, r²SCAN+rVV10 passed 2 and missed 3, as the members' records say. Undoped SrTiO₃ is slightly ferroelectric here in r²SCAN+rVV10 and PBEsol, but not in the LDA, so a change that undoes this can raise its permittivity. The real crystal isn't polar even when cold, because of its ions' quantum motion, which is left out here."}], "agreement": {"margin": 0.4, "all methods": {"on_each_pair's_order": {"agree": 4, "disagree": 2}}, "LDA against r²SCAN+rVV10": {"on_each_pair's_order": {"agree": 5, "disagree": 1}, "mean_difference": -0.375, "mean_absolute_difference_as_percent_of_the_mean_size": 54.3}}}, {"quantity": "1000 over the mean static permittivity", "methods_and_checks": [{"for": ["Ba", "Pb"], "about": "DFT in VASP at 0 K, in small ordered cells, from structures that the learned potential PET-MAD proposed. Each functional has its own relaxations. A ferroelectric cell's permittivity is that of one frozen domain. So a dopant or strain that makes it more polar can lower it here, and yet raise it at room temperature, by bringing the Curie point nearer. No such permittivity has a check against measurements. Of the checks against measurements that bear on such cells, r²SCAN+rVV10 passed 2 and missed 3, as the members' records say."}, {"for": ["Ca"], "about": "DFT in VASP at 0 K, in small ordered cells, from structures that the learned potential PET-MAD proposed. Each functional has its own relaxations. A ferroelectric cell's permittivity is that of one frozen domain. So a dopant or strain that makes it more polar can lower it here, and yet raise it at room temperature, by bringing the Curie point nearer. No such permittivity has a check against measurements. Of the checks against measurements that bear on such cells, r²SCAN+rVV10 passed 2 and missed 3, as the members' records say. Undoped CaTiO₃'s permittivity in r²SCAN+rVV10 is about 290 to 590 along its axes, against a measured 170 at room temperature (quoted by Železný and others)."}, {"for": ["Sr"], "about": "DFT in VASP at 0 K, in small ordered cells, from structures that the learned potential PET-MAD proposed. Each functional has its own relaxations. A ferroelectric cell's permittivity is that of one frozen domain. So a dopant or strain that makes it more polar can lower it here, and yet raise it at room temperature, by bringing the Curie point nearer. No such permittivity has a check against measurements. Of the checks against measurements that bear on such cells, r²SCAN+rVV10 passed 2 and missed 3, as the members' records say. Undoped SrTiO₃ is slightly ferroelectric here in r²SCAN+rVV10 and PBEsol, but not in the LDA, so a change that undoes this can raise its permittivity. The real crystal isn't polar even when cold, because of its ions' quantum motion, which is left out here."}], "agreement": {"margin": 0.3, "all methods": {"on_each_pair's_order": {"agree": 5, "disagree": 1}}, "LDA against r²SCAN+rVV10": {"on_each_pair's_order": {"agree": 6, "disagree": 0}, "mean_difference": 1.7, "mean_absolute_difference_as_percent_of_the_mean_size": 39.6}}}, {"quantity": "the permittivity between fields of ±1 MV/cm normal to the film", "methods_and_checks": ["DFT in VASP at 0 K, in small ordered cells, from structures that the learned potential PET-MAD proposed. Each functional has its own relaxations. Of the checks against measurements that bear on such cells, r²SCAN+rVV10 passed none and missed 1, as the members' records say."], "agreement": {"margin": 6.0, "all methods": {"on_each_pair's_order": {"agree": 5, "disagree": 1}}, "LDA against r²SCAN+rVV10": {"on_each_pair's_order": {"agree": 5, "disagree": 1}, "mean_difference": -20.8, "mean_absolute_difference_as_percent_of_the_mean_size": 29.4}}}, {"quantity": "the gap, in eV", "methods_and_checks": ["DFT in VASP at 0 K, in small ordered cells, from structures that the learned potential PET-MAD proposed. Each functional has its own relaxations, but for the hybrids and any G₀W₀, which are on the r²SCAN+rVV10 structures. Of the checks against measurements that bear on such cells, HSE06 passed 1 and missed none, as the members' records say."], "agreement": {"margin": 0.02, "all methods": {"on_each_pair's_order": {"agree": 5, "disagree": 1}}, "LDA against r²SCAN+rVV10": {"on_each_pair's_order": {"agree": 5, "disagree": 1}, "mean_difference": -0.435, "mean_absolute_difference_as_percent_of_the_mean_size": 17.8}, "HSE06 against r²SCAN+rVV10": {"on_each_pair's_order": {"agree": 6, "disagree": 0}, "mean_difference": 1.06, "mean_absolute_difference_as_percent_of_the_mean_size": 43.6}, "dielectric-dependent hybrid against r²SCAN+rVV10": {"on_each_pair's_order": {"agree": 6, "disagree": 0}, "mean_difference": 0.965, "mean_absolute_difference_as_percent_of_the_mean_size": 39.6}}}]}